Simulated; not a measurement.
{"formula": "Ti3IrS8", "space_group": "R-3m", "property": "plasma frequency and Fermi velocity", "method": {"name": "r²SCAN+rVV10", "program": "The DFT code and BoltzTraP2 26.3.1", "known_error": "In our tests on 28 metals, its plasma frequencies missed the measured ones by 13% in the median and were mostly too high, most of all in the magnets Fe and FeSn, at 1.7 and 2.6 times the measured."}, "notes": ["BoltzTraP2 interpolated the bands from 687 irreducible k-points. The sums over the Fermi surface are at 300 K, without spin–orbit coupling. The plasma frequency is Drude's, unscreened. All electrons are taken to have one mean free path λ, which isn't calculated. Correlations that make electrons heavier are left out."], "values": {"plasma_frequency_eV": 2.5, "rms_fermi_velocity_1e5_m_per_s": 3.13, "resistivity_times_mean_free_path_1e-16_ohm_m2": 25.7, "lowest_plasma_frequency_eV": 0.34, "highest_plasma_frequency_eV": 3.06, "resistivity_times_mean_free_path_along_best_axis_1e-16_ohm_m2": 17.3, "resistivity_times_mean_free_path_along_worst_axis_1e-16_ohm_m2": null}, "structure": {"cell": {"a": 6.677, "c": 18.01}, "sites": [["Ti", "9d", 0.5, 0, 0.5], ["Ir", "3b", 0, 0, 0.5], ["S", "6c", 0, 0, 0.2468], ["S", "18h", 0.1653, 0.8347, 0.5803]], "relaxed_in": "r²SCAN+rVV10", "starting_structure": "a calculated one from the Alexandria database"}, "ground_state": {"method": "r²SCAN+rVV10", "program": "dft", "energy_above_hull_meV_per_atom": 86, "magnetic_order": "none"}, "notes_on_the_results": {"notes": ["The plasma frequency is 3.06 eV in the ab plane and 0.34 along c, with a root mean square of 2.50. On their own k-mesh, these sums have 0.47 states per eV and atom at the Fermi level.", "The resistivity times λ is 17.3 × 10⁻¹⁶ Ω m² in the ab plane and 1300 along c, with a harmonic mean of 25.7. A product of over 999 isn't given as a value, since it is only rough, and the k-mesh's noise can make it far too low.", "The remaining notes are on the crystal's structure and ground state.", "The crystal's relaxation began in space group C2/m with 12 atoms in the primitive cell, and ended within 0.03 Å of the higher symmetry of space group R-3m.", "Spin–orbit coupling takes the ground state's density of states at the Fermi level from 0.47 to 0.57 per eV per atom."]}, "run_times": {"this_property": ["r²SCAN+rVV10 single point with band energies, 5 runs (12 atoms, 192 k-points): from 12 s (bands at 95 k-points) to 24 s (bands at 687 k-points) on 16 vCPUs (AMD EPYC), summing to 94 s.", "BoltzTraP2, band interpolation and Boltzmann transport, 3 runs (12 atoms, 5 bands): from 3 s (95 irreducible k-points) to 5 s (687 irreducible k-points) on 4 vCPUs (AMD EPYC), summing to 11 s.", "Together these used 26 vCPU-minutes."]}}